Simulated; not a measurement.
{"formula": "Pd6ZnAs2", "space_group": "C2/m", "property": "plasma frequency and Fermi velocity", "method": {"name": "r²SCAN", "program": "The DFT code and BoltzTraP2 26.3.1", "known_error": "In our tests on 28 metals, its plasma frequencies missed the measured ones by 13% in the median and were mostly too high, most of all in the magnets Fe and FeSn, at 1.7 and 2.6 times the measured."}, "notes": ["BoltzTraP2 interpolated the bands from 3341 irreducible k-points. The sums over the Fermi surface are at 300 K, without spin–orbit coupling. The plasma frequency is Drude's, unscreened. All electrons are taken to have one mean free path λ, which isn't calculated. Correlations that make electrons heavier are left out."], "structure": {"cell": {"a": 13.161, "b": 4.311, "c": 5.162, "beta": 112.01}, "sites": [["Pd", "4i", 0.1139, 0, 0.5393], ["Pd", "4i", 0.2181, 0, 0.1415], ["Pd", "4i", 0.4449, 0, 0.1956], ["Zn", "2a", 0, 0, 0], ["As", "4i", 0.349, 0, 0.6699]], "relaxed_in": "r²SCAN", "starting_structure": "a calculated one from the Alexandria database"}, "values": {"plasma_frequency_eV": 4.58, "rms_fermi_velocity_1e5_m_per_s": 5.43, "resistivity_times_mean_free_path_1e-16_ohm_m2": 13.6, "lowest_plasma_frequency_eV": 3.99, "highest_plasma_frequency_eV": 4.92, "resistivity_times_mean_free_path_along_best_axis_1e-16_ohm_m2": 12.3, "resistivity_times_mean_free_path_along_worst_axis_1e-16_ohm_m2": 16.9}, "ground_state": {"method": "r²SCAN", "program": "dft", "energy_above_hull_meV_per_atom": 116, "magnetic_order": "none"}, "notes_on_the_results": {"notes": ["The plasma frequency is 4.92 eV along b, 4.78 at 5° from the normal to the ab plane and 3.99 at 5° from a, with a root mean square of 4.58. On their own k-mesh, these sums have 0.41 states per eV and atom at the Fermi level.", "The resistivity times λ is 12.3 × 10⁻¹⁶ Ω m² along b, 12.4 at 17° from the normal to the ab plane and 16.9 at 17° from a, with a harmonic mean of 13.6."]}, "run_times": {"this_property": ["r²SCAN single point with band energies, 9 runs (9 atoms, 320 k-points): from 18 s (bands at 164 k-points) to 54 s (bands at 1,113 k-points) on 16 vCPUs, summing to 4.9 min.", "BoltzTraP2, band interpolation and Boltzmann transport, 3 runs (9 atoms, 5 bands): from 5 s (164 irreducible k-points) to 9 s (1,152 irreducible k-points) on 4 vCPUs, summing to 20 s.", "BoltzTraP2, band interpolation and Boltzmann transport (9 atoms, 5 bands, 3,341 irreducible k-points): 37 s on 32 vCPUs (AMD EPYC).", "Together these used 1.7 vCPU-hours."]}}